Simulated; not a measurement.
{"material": "monolayer HfSe₂ on Ru(10-10)", "family": "contacts to monolayer semiconductors", "design": {"channel": "HfSe2", "contact": "Ru", "face": "(10-10)"}, "system": "monolayer HfSe₂ on Ru(10-10)", "channel": "HfSe₂", "contact": "Ru", "contact_structure": "hcp", "contact_face": "(10-10)", "method": "One unstrained sheet on a slab of the contact, relaxed in r²SCAN+rVV10 by our DFT code, with 0.1 eV of Gaussian smearing, from a structure that the learned potential PET-MAD had chosen and relaxed. The free sheet's HSE06 band edges, with spin–orbit shifts from r²SCAN in VASP, are placed by the electrostatic potential at the sheet's innermost atoms. The values are the cells' weighted mean.", "check_against_measurements": {"summary": "Against published spectra of 18 monolayers on clean conductors (such as those of Bruix et al.), hole barriers were 0.20 eV off (root mean square, and 0.64 at worst), and the change from one channel to another 0.13 eV off, while three monolayer transistors' electron barriers (Xing et al. and Liu et al.) were 0.16 to 0.63 eV under the calculated ones. The change from one contact to another is much less sure: in those spectra it was 0.23 eV off, no better than predicting no change (0.20), and in devices, mostly of thicker flakes that were calculated as one sheet, it was 0.34 eV off against 0.42, a gain that rests on one laboratory's series, with only 5 of 14 large calculated changes measured at half their size or more. One more measured contact gave no result, as its relaxation didn't settle. A later comparison, with one spectrum each of MoSSe, WSSe, PtTe₂, phosphorene, arsenene and PbI₂ (such as that of Sakano et al.), was worse: their hole barriers were 0.38 eV off (0.73 for phosphorene), and a change of channel 0.41 eV, against 0.73 for predicting none. Beyond those, only the dichalcogenides of Mo and W, PtSe₂, InSe and GaSe were compared. The other properties, the metallic compounds and most of the other contacts weren't.", "properties": {"electron barrier": {"bar": "missed, with an error of 0.23 eV in a change of contact in spectra, against 0.20 for predicting no change, though it met the bar in devices and, over all the spectra, for a change of channel", "least_change_taken_as_resolved": "0.45 eV"}, "hole barrier": {"bar": "missed, with an error of 0.23 eV in a change of contact in spectra, against 0.20 for predicting no change, though it met the bar in devices and, over all the spectra, for a change of channel", "least_change_taken_as_resolved": "0.45 eV"}}, "failed": {"a barrier's change between two contacts, against spectra": "an error in a change of 0.23 eV, against a bar of 0.40 and 0.20 for predicting no change, though it beat that against devices"}}, "limits": "This is an ideal, clean and static contact to an undoped sheet, unlike a metal that is evaporated straight onto one. The free sheet's edges are moved rigidly, which leaves out the contact's screening of the gap and the mixing of their states. Barriers read from transistors can be far lower. Only pure Fe, Co and Ni have spin, and no charge density wave is looked for, though a contact's free top layer can relax into one. The sheet can shift one thin slab's work function by up to about 0.3 eV.", "caution": "Some of these results are doubtful; see the notes after them.", "definitions": "The electron barrier is the sheet's conduction edge less the Fermi level, and the hole barrier the Fermi level less its valence edge. The spacing is between the two facing planes of atoms. The work of separation parts the two without letting either relax.", "free_sheet": {"structure": "1T", "lattice_A": [3.754, 3.754], "ionisation_energy_eV": 5.908, "electron_affinity_eV": 4.772}, "values": {"electron_barrier_eV": 0.301, "hole_barrier_eV": 0.835, "work_function_of_slab_underside_eV": 4.894, "vacuum_level_change_on_adding_sheet_eV": -0.016, "rigid_work_of_separation_J_per_m2": 1.338, "spacing_between_outer_planes_A": 2.131}, "cells": [{"contact_thickness": "8 planes", "contact_strains": [-0.0135, -0.0287], "area_A2": 109.87, "weight": 0.5, "values": {"electron_barrier_eV": 0.292, "hole_barrier_eV": 0.844, "work_function_of_slab_underside_eV": 4.901, "vacuum_level_change_on_adding_sheet_eV": -0.014, "rigid_work_of_separation_J_per_m2": 1.273, "spacing_between_outer_planes_A": 2.21}, "largest_force_eV_per_A": 0.024, "structure_from_learned_potential": {"cell_A": [[-1.877, 9.754, 0.0], [-11.263, 0.0, 0.0], [0.0, 0.0, 27.29]], "symbols": ["Hf", "Se", "Se", "Hf", "Se", "Se", "Hf", "Se", "Se", "Hf", "Se", "Se", "Hf", "Se", "Se", "Hf", "Se", "Se", "Hf", "Se", "Se", "Hf", "Se", "Se", "Hf", "Se", "Se", "Ru", "Ru", "Ru", "Ru", "Ru", "Ru", "Ru", "Ru", "Ru", "Ru", "Ru", "Ru", "Ru", "Ru", "Ru", "Ru", "Ru", "Ru", "Ru", "Ru", "Ru", "Ru", "Ru", "Ru", "Ru", "Ru", "Ru", "Ru", "Ru", "Ru", "Ru", "Ru", "Ru", "Ru", "Ru", "Ru", "Ru", "Ru", "Ru", "Ru", "Ru", "Ru", "Ru", "Ru", "Ru", "Ru", "Ru", "Ru", "Ru", "Ru", "Ru", "Ru", "Ru", "Ru", "Ru", "Ru", "Ru", "Ru", "Ru", "Ru", "Ru", "Ru", "Ru", "Ru", "Ru", "Ru", "Ru", "Ru", "Ru", "Ru", "Ru", "Ru", "Ru", "Ru", "Ru", "Ru", "Ru", "Ru", "Ru", "Ru"], "positions_A": [[-9.424, 7.823, 18.733], [-9.43, 10.031, 20.261], [-7.598, 8.928, 17.09], [-11.323, 11.173, 18.766], [-11.357, 13.341, 20.284], [-9.437, 12.238, 17.184], [-13.206, 14.384, 18.635], [-13.251, 16.549, 20.196], [-11.265, 15.428, 17.103], [-5.661, 7.916, 18.66], [-5.643, 10.066, 20.209], [-3.824, 9.018, 16.98], [-7.556, 11.093, 18.703], [-7.52, 13.296, 20.229], [-5.741, 12.219, 17.046], [-9.44, 14.418, 18.785], [-9.398, 16.594, 20.29], [-7.628, 15.489, 17.101], [-1.957, 7.924, 18.624], [-1.969, 10.048, 20.207], [-0.003, 9.003, 17.142], [-3.8, 11.159, 18.602], [-3.827, 13.309, 20.162], [-1.848, 12.215, 17.073], [-5.7, 14.393, 18.623], [-5.667, 16.556, 20.171], [-3.833, 15.498, 17.001], [0.009, -0.008, 14.713], [-0.931, 4.894, 14.729], [-2.438, 0.944, 14.78], [-3.376, 5.828, 14.725], [-4.876, 1.941, 14.756], [-5.818, 6.787, 14.778], [-7.332, 2.914, 14.753], [-8.249, 7.838, 14.819], [-9.762, 3.934, 14.786], [-10.708, 8.794, 14.723], [-12.667, 7.321, 13.953], [-11.729, 2.442, 13.985], [-3.848, 8.268, 13.973], [-2.894, 3.397, 13.967], [-6.281, 9.253, 13.968], [-5.347, 4.37, 13.971], [-6.85, 0.492, 13.969], [-7.79, 5.365, 13.97], [-9.295, 1.477, 13.964], [-10.217, 6.36, 13.974], [-11.92, 9.267, 12.459], [-10.982, 4.39, 12.459], [-1.22, 0.488, 12.459], [-2.159, 5.365, 12.459], [-3.661, 1.463, 12.459], [-4.599, 6.34, 12.459], [-6.101, 2.439, 12.459], [-7.04, 7.316, 12.459], [-8.541, 3.414, 12.459], [-9.48, 8.291, 12.459], [-11.451, 6.828, 11.651], [-10.512, 1.951, 11.651], [-2.628, 7.804, 11.651], [-1.69, 2.926, 11.651], [-5.068, 8.779, 11.651], [-4.13, 3.902, 11.651], [-5.632, 0.0, 11.651], [-6.57, 4.877, 11.651], [-8.072, 0.975, 11.651], [-9.011, 5.853, 11.651], [-10.7, 8.779, 10.06], [-9.762, 3.902, 10.06], [-13.141, 9.754, 10.06], [-12.202, 4.877, 10.06], [-2.44, 0.975, 10.06], [-3.379, 5.853, 10.06], [-4.881, 1.951, 10.06], [-5.819, 6.828, 10.06], [-7.321, 2.926, 10.06], [-8.26, 7.804, 10.06], [-10.231, 6.34, 9.259], [-9.292, 1.463, 9.259], [-12.671, 7.316, 9.259], [-11.733, 2.439, 9.259], [-3.848, 8.291, 9.259], [-2.91, 3.414, 9.259], [-6.289, 9.267, 9.259], [-5.35, 4.39, 9.259], [-6.852, 0.488, 9.259], [-7.79, 5.365, 9.259], [-9.48, 8.291, 7.725], [-8.541, 3.414, 7.725], [-11.92, 9.267, 7.725], [-10.982, 4.39, 7.725], [-1.22, 0.488, 7.725], [-2.159, 5.365, 7.725], [-3.661, 1.463, 7.725], [-4.599, 6.34, 7.725], [-6.101, 2.439, 7.725], [-7.04, 7.316, 7.725], [-9.011, 5.853, 7.0], [-8.072, 0.975, 7.0], [-11.451, 6.828, 7.0], [-10.512, 1.951, 7.0], [-2.628, 7.804, 7.0], [-1.69, 2.926, 7.0], [-5.068, 8.779, 7.0], [-4.13, 3.902, 7.0], [-5.632, 0.0, 7.0], [-6.57, 4.877, 7.0]]}, "structure_after_dft": {"cell_A": [[-1.877, 9.754, 0.0], [-11.263, 0.0, 0.0], [0.0, 0.0, 27.29]], "symbols": ["Hf", "Se", "Se", "Hf", "Se", "Se", "Hf", "Se", "Se", "Hf", "Se", "Se", "Hf", "Se", "Se", "Hf", "Se", "Se", "Hf", "Se", "Se", "Hf", "Se", "Se", "Hf", "Se", "Se", "Ru", "Ru", "Ru", "Ru", "Ru", "Ru", "Ru", "Ru", "Ru", "Ru", "Ru", "Ru", "Ru", "Ru", "Ru", "Ru", "Ru", "Ru", "Ru", "Ru", "Ru", "Ru", "Ru", "Ru", "Ru", "Ru", "Ru", "Ru", "Ru", "Ru", "Ru", "Ru", "Ru", "Ru", "Ru", "Ru", "Ru", "Ru", "Ru", "Ru", "Ru", "Ru", "Ru", "Ru", "Ru", "Ru", "Ru", "Ru", "Ru", "Ru", "Ru", "Ru", "Ru", "Ru", "Ru", "Ru", "Ru", "Ru", "Ru", "Ru", "Ru", "Ru", "Ru", "Ru", "Ru", "Ru", "Ru", "Ru", "Ru", "Ru", "Ru", "Ru", "Ru", "Ru", "Ru", "Ru", "Ru", "Ru", "Ru", "Ru"], "positions_A": [[-9.434, 7.86, 18.551], [-9.422, 10.014, 20.156], [-7.564, 8.963, 16.997], [-11.328, 11.196, 18.748], [-11.397, 13.368, 20.213], [-9.463, 12.213, 17.16], [-13.217, 14.395, 18.492], [-13.217, 16.543, 20.084], [-11.227, 15.379, 16.987], [-5.685, 7.861, 18.557], [-5.637, 10.036, 20.104], [-3.828, 8.98, 16.889], [-7.524, 11.09, 18.609], [-7.515, 13.278, 20.174], [-5.7, 12.253, 16.967], [-9.436, 14.392, 18.759], [-9.456, 16.607, 20.172], [-7.626, 15.417, 17.053], [-1.957, 7.932, 18.624], [-1.987, 10.076, 20.145], [-0.085, 9.053, 17.086], [-3.811, 11.14, 18.494], [-3.795, 13.286, 20.071], [-1.839, 12.203, 16.934], [-5.68, 14.386, 18.593], [-5.688, 16.562, 20.118], [-3.856, 15.555, 16.949], [0.035, -0.008, 14.751], [-0.957, 4.898, 14.772], [-2.445, 0.944, 14.837], [-3.377, 5.829, 14.746], [-4.889, 1.946, 14.773], [-5.827, 6.777, 14.804], [-7.326, 2.909, 14.766], [-8.25, 7.837, 14.839], [-9.751, 3.976, 14.898], [-10.704, 8.779, 14.738], [-12.673, 7.327, 13.995], [-11.714, 2.454, 14.056], [-3.851, 8.277, 14.04], [-2.894, 3.397, 14.011], [-6.282, 9.252, 14.01], [-5.347, 4.371, 14.006], [-6.857, 0.49, 13.999], [-7.8, 5.356, 13.996], [-9.297, 1.489, 13.994], [-10.228, 6.351, 13.995], [-11.92, 9.267, 12.485], [-10.982, 4.39, 12.485], [-1.22, 0.488, 12.485], [-2.159, 5.365, 12.485], [-3.661, 1.463, 12.485], [-4.599, 6.34, 12.485], [-6.101, 2.439, 12.485], [-7.04, 7.316, 12.485], [-8.541, 3.414, 12.485], [-9.48, 8.291, 12.485], [-11.451, 6.828, 11.702], [-10.512, 1.951, 11.702], [-2.628, 7.804, 11.702], [-1.69, 2.926, 11.702], [-5.068, 8.779, 11.702], [-4.13, 3.902, 11.702], [-5.632, 0.0, 11.702], [-6.57, 4.877, 11.702], [-8.072, 0.975, 11.702], [-9.011, 5.853, 11.702], [-10.7, 8.779, 10.083], [-9.762, 3.902, 10.083], [-13.141, 9.754, 10.083], [-12.202, 4.877, 10.083], [-2.44, 0.975, 10.083], [-3.379, 5.853, 10.083], [-4.881, 1.951, 10.083], [-5.819, 6.828, 10.083], [-7.321, 2.926, 10.083], [-8.26, 7.804, 10.083], [-10.231, 6.34, 9.286], [-9.292, 1.463, 9.286], [-12.671, 7.316, 9.286], [-11.733, 2.439, 9.286], [-3.848, 8.291, 9.286], [-2.91, 3.414, 9.286], [-6.289, 9.267, 9.286], [-5.35, 4.39, 9.286], [-6.852, 0.488, 9.286], [-7.79, 5.365, 9.286], [-9.48, 8.291, 7.741], [-8.541, 3.414, 7.741], [-11.92, 9.267, 7.741], [-10.982, 4.39, 7.741], [-1.22, 0.488, 7.741], [-2.159, 5.365, 7.741], [-3.661, 1.463, 7.741], [-4.599, 6.34, 7.741], [-6.101, 2.439, 7.741], [-7.04, 7.316, 7.741], [-9.011, 5.853, 7.008], [-8.072, 0.975, 7.008], [-11.451, 6.828, 7.008], [-10.512, 1.951, 7.008], [-2.628, 7.804, 7.008], [-1.69, 2.926, 7.008], [-5.068, 8.779, 7.008], [-4.13, 3.902, 7.008], [-5.632, 0.0, 7.008], [-6.57, 4.877, 7.008]]}}, {"contact_thickness": "10 planes", "contact_strains": [-0.0135, -0.0287], "area_A2": 109.87, "weight": 0.5, "values": {"electron_barrier_eV": 0.309, "hole_barrier_eV": 0.827, "work_function_of_slab_underside_eV": 4.887, "vacuum_level_change_on_adding_sheet_eV": -0.018, "rigid_work_of_separation_J_per_m2": 1.404, "spacing_between_outer_planes_A": 2.052}, "largest_force_eV_per_A": 0.021, "structure_from_learned_potential": {"cell_A": [[-1.877, 9.754, 0.0], [-11.263, 0.0, 0.0], [0.0, 0.0, 29.659]], "symbols": ["Hf", "Se", "Se", "Hf", "Se", "Se", "Hf", "Se", "Se", "Hf", "Se", "Se", "Hf", "Se", "Se", "Hf", "Se", "Se", "Hf", "Se", "Se", "Hf", "Se", "Se", "Hf", "Se", "Se", "Ru", "Ru", "Ru", "Ru", "Ru", "Ru", "Ru", "Ru", "Ru", "Ru", "Ru", "Ru", "Ru", "Ru", "Ru", "Ru", "Ru", "Ru", "Ru", "Ru", "Ru", "Ru", "Ru", "Ru", "Ru", "Ru", "Ru", "Ru", "Ru", "Ru", "Ru", "Ru", "Ru", "Ru", "Ru", "Ru", "Ru", "Ru", "Ru", "Ru", "Ru", "Ru", "Ru", "Ru", "Ru", "Ru", "Ru", "Ru", "Ru", "Ru", "Ru", "Ru", "Ru", "Ru", "Ru", "Ru", "Ru", "Ru", "Ru", "Ru", "Ru", "Ru", "Ru", "Ru", "Ru", "Ru", "Ru", "Ru", "Ru", "Ru", "Ru", "Ru", "Ru", "Ru", "Ru", "Ru", "Ru", "Ru", "Ru", "Ru", "Ru", "Ru", "Ru", "Ru", "Ru", "Ru", "Ru", "Ru", "Ru", "Ru", "Ru", "Ru", "Ru", "Ru", "Ru", "Ru", "Ru", "Ru", "Ru", "Ru"], "positions_A": [[-10.786, 6.954, 20.999], [-10.796, 9.076, 22.586], [-8.836, 8.036, 19.514], [-12.63, 10.189, 20.986], [-12.656, 12.342, 22.543], [-10.68, 11.242, 19.452], [-14.53, 13.424, 21.003], [-14.496, 15.588, 22.547], [-12.664, 14.528, 19.377], [-6.987, 6.85, 21.092], [-6.994, 9.054, 22.63], [-5.158, 7.962, 19.458], [-8.888, 10.202, 21.143], [-8.924, 12.371, 22.658], [-7.002, 11.265, 19.56], [-10.774, 13.414, 21.008], [-10.811, 15.581, 22.564], [-8.83, 14.45, 19.472], [-3.228, 6.944, 21.033], [-3.211, 9.092, 22.588], [-1.391, 8.052, 19.359], [-5.121, 10.121, 21.079], [-5.088, 12.324, 22.606], [-3.304, 11.251, 19.426], [-7.006, 13.445, 21.16], [-6.967, 15.623, 22.659], [-5.192, 14.514, 19.477], [0.002, -0.032, 17.155], [-0.936, 4.853, 17.1], [-2.435, 0.966, 17.134], [-3.376, 5.814, 17.153], [-4.891, 1.94, 17.128], [-5.81, 6.861, 17.195], [-7.321, 2.96, 17.16], [-8.268, 7.819, 17.098], [-9.756, 3.918, 17.105], [-10.692, 8.772, 17.088], [-12.671, 7.293, 16.346], [-11.717, 2.422, 16.34], [-3.842, 8.278, 16.341], [-2.907, 3.395, 16.344], [-6.287, 9.271, 16.342], [-5.349, 4.39, 16.342], [-6.855, 0.502, 16.337], [-7.778, 5.385, 16.347], [-9.288, 1.466, 16.358], [-10.228, 6.345, 16.327], [-11.92, 9.267, 14.835], [-10.982, 4.39, 14.835], [-1.22, 0.488, 14.835], [-2.159, 5.365, 14.835], [-3.661, 1.463, 14.835], [-4.599, 6.34, 14.835], [-6.101, 2.439, 14.835], [-7.04, 7.316, 14.835], [-8.541, 3.414, 14.835], [-9.48, 8.291, 14.835], [-11.451, 6.828, 14.024], [-10.512, 1.951, 14.024], [-2.628, 7.804, 14.024], [-1.69, 2.926, 14.024], [-5.068, 8.779, 14.024], [-4.13, 3.902, 14.024], [-5.632, 0.0, 14.024], [-6.57, 4.877, 14.024], [-8.072, 0.975, 14.024], [-9.011, 5.853, 14.024], [-10.7, 8.779, 12.446], [-9.762, 3.902, 12.446], [-13.141, 9.754, 12.446], [-12.202, 4.877, 12.446], [-2.44, 0.975, 12.446], [-3.379, 5.853, 12.446], [-4.881, 1.951, 12.446], [-5.819, 6.828, 12.446], [-7.321, 2.926, 12.446], [-8.26, 7.804, 12.446], [-10.231, 6.34, 11.642], [-9.292, 1.463, 11.642], [-12.671, 7.316, 11.642], [-11.733, 2.439, 11.642], [-3.848, 8.291, 11.642], [-2.91, 3.414, 11.642], [-6.289, 9.267, 11.642], [-5.35, 4.39, 11.642], [-6.852, 0.488, 11.642], [-7.79, 5.365, 11.642], [-9.48, 8.291, 10.062], [-8.541, 3.414, 10.062], [-11.92, 9.267, 10.062], [-10.982, 4.39, 10.062], [-1.22, 0.488, 10.062], [-2.159, 5.365, 10.062], [-3.661, 1.463, 10.062], [-4.599, 6.34, 10.062], [-6.101, 2.439, 10.062], [-7.04, 7.316, 10.062], [-9.011, 5.853, 9.257], [-8.072, 0.975, 9.257], [-11.451, 6.828, 9.257], [-10.512, 1.951, 9.257], [-2.628, 7.804, 9.257], [-1.69, 2.926, 9.257], [-5.068, 8.779, 9.257], [-4.13, 3.902, 9.257], [-5.632, 0.0, 9.257], [-6.57, 4.877, 9.257], [-8.26, 7.804, 7.725], [-7.321, 2.926, 7.725], [-10.7, 8.779, 7.725], [-9.762, 3.902, 7.725], [-13.141, 9.754, 7.725], [-12.202, 4.877, 7.725], [-2.44, 0.975, 7.725], [-3.379, 5.853, 7.725], [-4.881, 1.951, 7.725], [-5.819, 6.828, 7.725], [-7.79, 5.365, 7.0], [-6.852, 0.488, 7.0], [-10.231, 6.34, 7.0], [-9.292, 1.463, 7.0], [-12.671, 7.316, 7.0], [-11.733, 2.439, 7.0], [-3.848, 8.291, 7.0], [-2.91, 3.414, 7.0], [-6.289, 9.267, 7.0], [-5.35, 4.39, 7.0]]}, "structure_after_dft": {"cell_A": [[-1.877, 9.754, 0.0], [-11.263, 0.0, 0.0], [0.0, 0.0, 29.659]], "symbols": ["Hf", "Se", "Se", "Hf", "Se", "Se", "Hf", "Se", "Se", "Hf", "Se", "Se", "Hf", "Se", "Se", "Hf", "Se", "Se", "Hf", "Se", "Se", "Hf", "Se", "Se", "Hf", "Se", "Se", "Ru", "Ru", "Ru", "Ru", "Ru", "Ru", "Ru", "Ru", "Ru", "Ru", "Ru", "Ru", "Ru", "Ru", "Ru", "Ru", "Ru", "Ru", "Ru", "Ru", "Ru", "Ru", "Ru", "Ru", "Ru", "Ru", "Ru", "Ru", "Ru", "Ru", "Ru", "Ru", "Ru", "Ru", "Ru", "Ru", "Ru", "Ru", "Ru", "Ru", "Ru", "Ru", "Ru", "Ru", "Ru", "Ru", "Ru", "Ru", "Ru", "Ru", "Ru", "Ru", "Ru", "Ru", "Ru", "Ru", "Ru", "Ru", "Ru", "Ru", "Ru", "Ru", "Ru", "Ru", "Ru", "Ru", "Ru", "Ru", "Ru", "Ru", "Ru", "Ru", "Ru", "Ru", "Ru", "Ru", "Ru", "Ru", "Ru", "Ru", "Ru", "Ru", "Ru", "Ru", "Ru", "Ru", "Ru", "Ru", "Ru", "Ru", "Ru", "Ru", "Ru", "Ru", "Ru", "Ru", "Ru", "Ru", "Ru", "Ru"], "positions_A": [[-10.319, 7.101, 21.012], [-10.386, 9.279, 22.498], [-8.491, 8.31, 19.483], [-12.214, 10.338, 20.802], [-12.113, 12.517, 22.281], [-10.164, 11.272, 19.287], [-14.045, 13.552, 20.84], [-14.089, 15.706, 22.411], [-12.304, 14.861, 19.234], [-6.518, 7.035, 20.67], [-6.46, 9.112, 22.437], [-4.601, 8.161, 19.141], [-8.381, 10.357, 21.177], [-8.542, 12.648, 22.417], [-6.598, 11.37, 19.503], [-10.342, 13.599, 20.538], [-10.25, 15.673, 22.275], [-8.236, 14.559, 19.068], [-2.82, 7.008, 20.816], [-2.746, 9.184, 22.37], [-0.926, 8.142, 19.23], [-4.625, 10.224, 20.842], [-4.59, 12.419, 22.441], [-2.801, 11.394, 19.185], [-6.484, 13.538, 21.054], [-6.585, 15.786, 22.39], [-4.719, 14.536, 19.31], [0.026, 0.027, 17.222], [-0.94, 4.859, 17.188], [-2.472, 0.965, 17.233], [-3.35, 5.859, 17.153], [-4.88, 1.951, 17.128], [-5.847, 6.779, 17.396], [-7.341, 2.944, 17.372], [-8.274, 7.812, 17.143], [-9.76, 3.921, 17.175], [-10.685, 8.776, 17.18], [-12.679, 7.323, 16.398], [-11.726, 2.439, 16.397], [-3.871, 8.28, 16.428], [-2.909, 3.39, 16.386], [-6.294, 9.255, 16.374], [-5.366, 4.378, 16.386], [-6.866, 0.501, 16.372], [-7.793, 5.38, 16.365], [-9.277, 1.486, 16.397], [-10.241, 6.361, 16.383], [-11.92, 9.267, 14.873], [-10.982, 4.39, 14.873], [-1.22, 0.488, 14.873], [-2.159, 5.365, 14.873], [-3.661, 1.463, 14.873], [-4.599, 6.34, 14.873], [-6.101, 2.439, 14.873], [-7.04, 7.316, 14.873], [-8.541, 3.414, 14.873], [-9.48, 8.291, 14.873], [-11.451, 6.828, 14.087], [-10.512, 1.951, 14.087], [-2.628, 7.804, 14.087], [-1.69, 2.926, 14.087], [-5.068, 8.779, 14.087], [-4.13, 3.902, 14.087], [-5.632, 0.0, 14.087], [-6.57, 4.877, 14.087], [-8.072, 0.975, 14.087], [-9.011, 5.853, 14.087], [-10.7, 8.779, 12.503], [-9.762, 3.902, 12.503], [-13.141, 9.754, 12.503], [-12.202, 4.877, 12.503], [-2.44, 0.975, 12.503], [-3.379, 5.853, 12.503], [-4.881, 1.951, 12.503], [-5.819, 6.828, 12.503], [-7.321, 2.926, 12.503], [-8.26, 7.804, 12.503], [-10.231, 6.34, 11.696], [-9.292, 1.463, 11.696], [-12.671, 7.316, 11.696], [-11.733, 2.439, 11.696], [-3.848, 8.291, 11.696], [-2.91, 3.414, 11.696], [-6.289, 9.267, 11.696], [-5.35, 4.39, 11.696], [-6.852, 0.488, 11.696], [-7.79, 5.365, 11.696], [-9.48, 8.291, 10.125], [-8.541, 3.414, 10.125], [-11.92, 9.267, 10.125], [-10.982, 4.39, 10.125], [-1.22, 0.488, 10.125], [-2.159, 5.365, 10.125], [-3.661, 1.463, 10.125], [-4.599, 6.34, 10.125], [-6.101, 2.439, 10.125], [-7.04, 7.316, 10.125], [-9.011, 5.853, 9.324], [-8.072, 0.975, 9.324], [-11.451, 6.828, 9.324], [-10.512, 1.951, 9.324], [-2.628, 7.804, 9.324], [-1.69, 2.926, 9.324], [-5.068, 8.779, 9.324], [-4.13, 3.902, 9.324], [-5.632, 0.0, 9.324], [-6.57, 4.877, 9.324], [-8.26, 7.804, 7.774], [-7.321, 2.926, 7.774], [-10.7, 8.779, 7.774], [-9.762, 3.902, 7.774], [-13.141, 9.754, 7.774], [-12.202, 4.877, 7.774], [-2.44, 0.975, 7.774], [-3.379, 5.853, 7.774], [-4.881, 1.951, 7.774], [-5.819, 6.828, 7.774], [-7.79, 5.365, 7.033], [-6.852, 0.488, 7.033], [-10.231, 6.34, 7.033], [-9.292, 1.463, 7.033], [-12.671, 7.316, 7.033], [-11.733, 2.439, 7.033], [-3.848, 8.291, 7.033], [-2.91, 3.414, 7.033], [-6.289, 9.267, 7.033], [-5.35, 4.39, 7.033]]}}], "notes_on_the_results": {"notes": ["the sheet is chemically bound, by over 1 J/m², so mixed states may lie in its gap, and the barriers only say where the free sheet's edges would lie"]}, "run_times": ["starting structure from the learned potential PET-MAD, 2 runs (107 to 127 atoms): 79 to 122 s each on 16 vCPUs (AMD EPYC).", "r²SCAN+rVV10 relaxation in our DFT code, 2 runs (107 to 127 atoms): 670 to 2,196 s each on 60 vCPUs (Intel Xeon).", "r²SCAN+rVV10 single point in our DFT code, 2 runs (107 to 127 atoms): 252 to 435 s each on 60 vCPUs (AMD EPYC, Intel Xeon).", "r²SCAN+rVV10 single points on the whole and its two parts in our DFT code, 2 runs (107 to 127 atoms): 116 to 299 s each on 60 vCPUs (AMD EPYC)."]}